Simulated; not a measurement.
{"formula": "KCaTiBr6", "space_group": "C2/c", "property": "refractive index and optical absorption", "method": {"name": "r²SCAN+U+rVV10 by independent particles, moved to HSE06's gap, without excitons, local fields, phonons or spin–orbit coupling", "program": "dft", "known_error": "We have no test on magnets, and in our tests on 54 other crystals with direct gaps over 1.2 eV, it missed the refractive index measured below the gap by 3% on average."}, "notes": ["In a magnet one shift for all transitions is crude, and those within an ion's own shell, which colour many such crystals, are missing.", "The onsets share the error of HSE06's gap. In our tests on 44 magnetic insulators of 3d metals, HSE06 missed the measured gap, mostly an edge of absorption, by 0.7 eV on average, and was usually too wide.", "Coordinates of k are in the reciprocal axes of the conventional cell.", "The remaining notes are on the crystal's structure and ground state.", "The crystal's structure is within 0.1 Å of space group P-31c.", "In our tests on five chlorides and bromides, the gap in r²SCAN with a U was up to 1.5 eV too narrow.", "r²SCAN+U+rVV10 can choose the wrong magnetic order, or give one to a crystal that really has none.", "A U can give moments to a compound with one d electron that really has none, as it does the metal SrVO₃, and VO₂, whose ions really pair.", "With a U, an order of the d orbitals can distort a crystal far more than it really does."], "caution": "Some of these results are doubtful; see the notes after them.", "values": {"refractive_index_at_long_wavelengths": 1.8, "electronic_permittivity": 3.23, "refractive_index_at_589_nm": 1.85, "refractive_index_at_589_nm_by_polarisation": {"at 25° from c": 1.83, "at 25° from a": 1.85, "along b": 1.87}, "birefringence_at_long_wavelengths": 0.032, "birefringence_at_589_nm": 0.039, "abbe_number": null, "onset_of_direct_absorption_at_1_per_μm_eV": 2.8, "onset_above_band_gap_eV": 0.13, "onset_of_direct_absorption_at_10_per_μm_eV": 3.96, "direct_absorption_at_589_nm_per_μm": 0, "efficiency_of_an_ideal_solar_cell_0.5_μm_thick_by_direct_absorption_percent": 2.4}, "structure": {"cell": {"a": 7.158, "b": 12.295, "c": 13.565, "beta": 90.37}, "sites": [["K", "4a", 0, 0, 0], ["Ca", "4e", 0, 0.3327, 0.25], ["Ti", "4e", 0, 0.668, 0.25], ["Br", "8f", 0.1326, 0.4856, 0.8636], ["Br", "8f", 0.1635, 0.1918, 0.8638], ["Br", "8f", 0.2046, 0.1757, 0.3631]], "relaxed_in": "r²SCAN+U+rVV10 (U = 1.4 eV on Ti)", "starting_structure": "a calculated one from the Alexandria database"}, "ground_state": {"method": "r²SCAN+U+rVV10", "program": "dft", "energy_above_hull_meV_per_atom": 28, "magnetic_order": "ferromagnetic", "kind_of_order_is_decided_in_this_method": false}, "notes_on_the_results": {"notes": ["Every transition is moved up by 0.94 eV, which makes the least direct gap 2.67 eV, as in HSE06. That is also its band gap.", "The transition across r²SCAN+U+rVV10's least direct gap, at the zone-boundary point k = (0, 1, 0), is forbidden or nearly so: its Kane energy 2|p|²/m is under 0.01 eV. The first transition at that point whose mean Kane energy is 1 eV or more lies 2.34 eV higher.", "Some polarisation reaches 1 per μm at 2.79 eV, but from 2.92 to 3.71 eV none does, and only at 3.85 eV do they all. The first polarisation lies along b and the last along a, 90° apart. In between, the strongest absorption falls back to 0.00 per μm, at 3.16 eV.", "Up to 10 eV, the mean ε₂, smoothed by 0.1 eV, has peaks of 2.3 at 6.1 eV, 3.7 at 7.6 eV and 3.5 at 9.0 eV.", "The mean index rises by 0.0456 from 656 to 486 nm, for an Abbe number of 18.6, which doesn't count, since the crystal absorbs at or near those wavelengths.", "Sunlight (AM1.5G) offers 4.3 mA/cm² above the band gap of 2.67 eV, of which a film 500 nm thick on a mirror, with no reflection at its front, absorbs 1.1. With only the radiative loss of a perfect absorber with that gap, a film's efficiency would be 2.4%.", "A weaker band lies below the main absorption, and the onset at 1 per μm may be either's.", "The remaining notes are on the crystal's structure and ground state.", "The crystal's relaxation began in space group P-31c with 18 atoms in the primitive cell, and didn't keep that symmetry.", "The magnetic order is undecided, since the lowest states are too close to rank with confidence. The spins lie 7.1 Å or more apart and hardly couple, so they would be paramagnetic at all but the lowest temperatures."]}, "run_times": {"this_property": ["HSE06 single point with band energies (18 atoms, 18 k-points, bands at 4 k-points, spin-polarised): 49 s on 32 vCPUs (Intel Xeon).", "r²SCAN+U+rVV10 single point with independent-particle optics (18 atoms, 75 k-points, 197 bands, k·p interpolation between the k-points, spin-polarised): 1.8 min on 16 vCPUs (Intel Xeon).", "r²SCAN+U+rVV10 single point with independent-particle optics (18 atoms, 75 k-points, 1 k-point for the optics, 56 empty bands, spin-polarised): 79 s on 16 vCPUs (Intel Xeon).", "Together these used 76 vCPU-minutes."]}}